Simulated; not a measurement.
{"formula": "C16H10F2O3", "space_group": "P-1", "property": "effective masses", "method": {"name": "r²SCAN+rVV10 without spin–orbit coupling or phonons, as the bare bands' conductivity masses, averaged over each edge's carriers at 300 K", "program": "The DFT code and BoltzTraP2 26.3.1"}, "notes": ["A carrier's mass is the harmonic mean over directions.", "The distance to the next band is the least at one k-point, among the states within 0.1 eV of the edge.", "Coordinates of k are in the reciprocal axes of the conventional cell.", "The remaining notes are on the crystal's structure and ground state.", "In a crystal of molecules, the gap in r²SCAN+rVV10 was typically 35 to 45% narrower than by G₀W₀ in our tests."], "structure": {"cell": {"a": 6.867, "b": 8.427, "c": 10.227, "alpha": 92.78, "beta": 103.32, "gamma": 93.83}, "sites": [["C", "2i", 0.0013, 0.3075, 0.0694], ["C", "2i", 0.0186, 0.785, 0.8234], ["C", "2i", 0.0903, 0.2692, 0.3127], ["C", "2i", 0.1076, 0.7385, 0.0601], ["C", "2i", 0.1456, 0.9254, 0.8487], ["C", "2i", 0.1662, 0.1783, 0.4158], ["C", "2i", 0.2168, 0.5017, 0.454], ["C", "2i", 0.234, 0.6674, 0.4593], ["C", "2i", 0.2359, 0.8773, 0.085], ["C", "2i", 0.2521, 0.9706, 0.9791], ["C", "2i", 0.2754, 0.2391, 0.5484], ["C", "2i", 0.2967, 0.4141, 0.5646], ["C", "2i", 0.3364, 0.7513, 0.5771], ["C", "2i", 0.3653, 0.3739, 0.8765], ["C", "2i", 0.4024, 0.5016, 0.6846], ["C", "2i", 0.419, 0.6667, 0.6866], ["H", "2i", 0.1049, 0.4133, 0.0886], ["H", "2i", 0.0932, 0.6657, 0.1423], ["H", "2i", 0.166, 0.9963, 0.7666], ["H", "2i", 0.1692, 0.7284, 0.3708], ["H", "2i", 0.2605, 0.2777, 0.8206], ["H", "2i", 0.2844, 0.4713, 0.9072], ["H", "2i", 0.3243, 0.9112, 0.186], ["H", "2i", 0.3511, 0.0786, 0.998], ["H", "2i", 0.3523, 0.8808, 0.5856], ["H", "2i", 0.4609, 0.3293, 0.9648], ["O", "2i", 0.1166, 0.4298, 0.3326], ["O", "2i", 0.3437, 0.1484, 0.6359], ["O", "2i", 0.4971, 0.4324, 0.7959], ["F", "2i", 0.1461, 0.0189, 0.3949], ["F", "2i", 0.4771, 0.2519, 0.1995]], "relaxed_in": "r²SCAN+rVV10", "starting_structure": "a measured one from the Crystallography Open Database"}, "values": {"electron_mass_mₑ": 5.3, "electron_masses_by_direction_mₑ": {"along a": 2.5, "at 15° from [011]": 7.7, "at 8° from [01−1]": 30}, "electron_density_of_states_mass_mₑ": 5.9, "effective_density_of_conduction_states_at_300_K_per_cm3": 3.6e+20, "conduction_bottom_at": "zone-boundary point k = (−0.5, 0.5, 0.5)", "distance_to_the_next_conduction_band_eV": 0.32, "hole_mass_mₑ": 4.4, "hole_masses_by_direction_mₑ": {"at 20° from a": 2.6, "at 3° from [111]": 4.0, "at 11° from [01−1]": 20}, "hole_density_of_states_mass_mₑ": 4.2, "effective_density_of_valence_states_at_300_K_per_cm3": 2.1e+20, "valence_top_at": "zone-boundary point k = (0.5, 0, −0.5)", "distance_to_the_next_valence_band_eV": 0.25}, "ground_state": {"method": "r²SCAN+rVV10", "program": "dft", "energy_above_hull_meV_per_atom": 305, "magnetic_order": "none"}, "notes_on_the_results": {"notes": ["The remaining notes are on the crystal's structure and ground state.", "Its volume ends 5% smaller than in the measured structure from which it began. The calculation leaves out thermal and zero-point expansion."], "on_the_method": {"known_error": "We have no test on crystals of molecules or on bands as narrow as its electrons' and holes', whose masses depend strongly on the functional, and whose real carriers often hop as small polarons."}}, "run_times": {"this_property": ["r²SCAN+rVV10 single point with band energies, 6 runs (62 atoms, 20 k-points): from 7 s (bands at 14 k-points) to 66 s (bands at 320 k-points) on 16 vCPUs, summing to 3.2 min.", "BoltzTraP2, band interpolation and Boltzmann transport (62 atoms, 4 bands, 323 irreducible k-points): 3 s on 4 vCPUs (Intel Xeon).", "Together these used 52 vCPU-minutes."]}}